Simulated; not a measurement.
{"formula": "LaNi2As2", "space_group": "I4/mmm", "property": "Bader charges", "method": {"name": "r²SCAN, with Bader's analysis of the density", "program": "our DFT code", "known_error": "In our tests on over 100 crystals, our DFT code's and VASP's mean charges of an element differed by 0.01 e in the median, and by about 0.3 e at most, in perchlorates, where our DFT code's match a calculation with all the electrons."}, "notes": ["A Bader charge is not an oxidation state: in a salt it's usually smaller, and in an alloy it also counts how the atoms share the space.", "Our own script averages the atoms' charges, and gives any maximum of the density on a bond between two like atoms of a non-metal or metalloid to those atoms.", "Electrons between the atoms, as in an electride, count as an atom's unless the density has a maximum there.", "The remaining notes are on the crystal's structure and ground state.", "A real form can lie above another if it is made at high pressure or temperature. DFT can also misrank two forms, as r²SCAN puts rutile above anatase, and hcp Co above bcc."], "caution": "The crystal's structure or ground state is in some doubt; see the notes after the results.", "structure": {"cell": {"a": 4.12, "c": 10.19}, "sites": [["La", "2a", 0, 0, 0], ["Ni", "4d", 0, 0.5, 0.25], ["As", "4e", 0, 0, 0.3627]], "relaxed_in": "r²SCAN", "starting_structure": "a calculated one from the Materials Project"}, "values": {"mean_charges_e": {"La": 1.55, "Ni": -0.07, "As": -0.71}, "mean_basin_volumes_Å3": {"La": 21.0, "Ni": 12.9, "As": 19.9}}, "ground_state": {"method": "r²SCAN", "program": "our DFT code", "energy_above_hull_meV_per_atom": 41, "magnetic_order": "none"}, "notes_on_the_results": {"notes": ["The remaining notes are on the crystal's structure and ground state.", "The crystal lies 41 meV per atom above another structure of this formula, one from our own calculations in space group Pnma."]}, "run_times": {"this_property": ["Our DFT code, r²SCAN single point with Bader charges (5 atoms, 972 k-points): 13 s on 4 vCPUs (AMD EPYC)."]}}